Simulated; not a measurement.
{"material": "amorphous SiO₂/largely crystalline HfO₂ with an oxide layer of 75% Be and 25% Y", "family": "dipole layers between amorphous silica and largely crystalline hafnia", "design": {"dopant": "Be", "codopant": "Y", "share": 25}, "added_cations_1e14_per_cm2": {"Be": 5.44, "Y": 1.81}, "method": "Learned potentials made this structure. NEP89 quenched the two films, and PET-MAD relaxed them, and then, with every mass set to 25 u, melted the middle of the stack at 5000 K, held it at 3200 K for 4.5 ps, cooled it to 1400 K in 9 ps and then to 100 K, and relaxed it. r²SCAN at 500 eV (PAW, Γ point, dipole correction) then relaxed it for up to 12 steps, towards 0.12 eV/Å. Atoms tagged 0 stayed where the potentials put them, and those tagged 2 moved as one body. The undoped stacks' and crystalline oxides' values were calculated beforehand in the DFT code, with the same PAW files. A threshold shift is the vacuum step of a blank, which is the same stack with a layer of HfO₂, less this stack's.", "check_against_measurements": "This method missed its check: for six elements, differences between mean shifts were 0.32 V off, where 0.25 was allowed and predicting no change gives 0.44. That supports a large change's direction, and not its size. The other quantities are unchecked. No measured shift was compared for Be. Measured with Y alone, in other stacks: −0.14 V for 0.1 nm of its oxide, and −0.22 V for 0.7 nm (Zheng et al., IEEE Transactions on Electron Devices, 2022).", "limits": "There is no silicon channel, gate metal or fixed charge, and the layer was put at the interface by hand. The potentials have no explicit long-range electrostatics. PET-MAD's energies favour large dipoles more than r²SCAN's do, so it probably exaggerates differences between layers. The slab's free faces can set its gap. The melt's height is fixed by an assumed volume for each oxide, which the added thickness mostly repeats.", "note": "This is one small glass. Its step scatters from glass to glass by 0.6 to 1.2 V, depending on the layer, so only the mean of many is a prediction. A state's shares are as the DFT code divides it among the atoms, and another division would give other shares.", "zero_of_the_shifts": "The blank only adds HfO₂ to HfO₂, which should shift nothing, yet its vacuum step lies 0.26 ± 0.05 V from that of the stack with no layer, for an unknown cause. So the zero of these shifts is unsure by about that much, and those from the blank were mostly more negative than the measured ones. This layer's mean shift is negative from the blank and positive from the stack with no layer, so the calculation doesn't show which way it moves a threshold.", "threshold_shift_of_all_cells_V": {"mean": -0.084, "standard_error": 0.073, "cells": 128, "mean_from_the_stack_with_no_layer": 0.18}, "r2SCAN": {"vacuum_step_hafnia_less_silica_eV": -1.281, "slab_gap_eV": 4.182, "highest_filled_state_shares": {"O": 0.95, "Si": 0.0, "Hf": 0.04, "Y": 0.0, "Be": 0.01}, "lowest_empty_state_shares": {"O": 0.39, "Si": 0.0, "Hf": 0.61, "Y": 0.0, "Be": 0.0}, "threshold_shift_V": -0.014, "largest_force_left_eV_per_angstrom": 0.084, "dopants": {"Be": {"effective_coordination_number": 2.97, "oxygen_bond_angstrom": 1.553, "share_of_its_oxygens_on_Si": 0.67, "share_of_its_oxygens_on_Hf": 0.44}, "Y": {"effective_coordination_number": 5.02, "oxygen_bond_angstrom": 2.276, "share_of_its_oxygens_on_Si": 0.67, "share_of_its_oxygens_on_Hf": 0.42}}, "Si_O_Si_bridges": 41, "oxygens_on_one_Si": 15, "O_O_bonds": 0}, "structure_from_the_learned_potentials": {"cell_angstrom": [10.5, 10.5, 28.0], "elements": "O O Si O O O O Si O O O Si O O O Si O Si Si O O O O O O O Si O Si Si O O O Si O O Si O Si O Si O O O O Si O O Si O Si O O O O Si O O Si O O Si Si O O Si Si O Si Si O O O O Hf O O O O O O O O O Hf Hf O Hf Hf O O Hf O Hf O O O Hf O Hf Hf O O O O O O Hf Hf O O O Hf Hf O O Hf O Hf O O Hf O O O Hf O O O O Hf Hf O Hf O O O Hf O O O O Hf Hf O O Y O O O Be O Be O O Be O Y Be Be Be", "tags": "10001001100001100100101100100110101011111001100111110011100001001111001122121112221222121112211211212121222122111212121122221221111222112111212111111111111111111", "positions_angstrom": [[6.43, 9.051, 9.95], [10.329, 9.98, 5.501], [3.38, 1.358, 6.204], [6.757, 5.049, 8.398], [0.37, 9.139, 10.17], [6.169, 8.656, 5.701], [4.841, 9.188, 7.883], [4.71, 6.16, 11.99], [8.056, 9.763, 16.879], [3.032, 5.545, 5.276], [8.821, 7.913, 5.577], [7.364, 7.682, 6.244], [7.902, 3.769, 6.429], [8.673, 7.632, 10.184], [7.291, 3.774, 13.894], [0.332, 0.782, 6.32], [10.494, 8.426, 7.609], [4.245, 2.039, 9.183], [10.331, 9.633, 8.699], [9.469, 2.91, 8.425], [9.448, 4.653, 10.645], [4.723, 3.605, 9.025], [5.175, 5.871, 10.442], [5.391, 0.892, 9.396], [10.488, 4.592, 6.721], [1.016, 7.548, 5.31], [10.21, 3.586, 9.702], [3.54, 8.05, 5.938], [9.413, 3.357, 6.865], [8.866, 7.512, 13.709], [9.678, 3.557, 12.776], [0.295, 0.471, 7.923], [0.308, 2.399, 10.702], [10.304, 8.426, 5.979], [5.277, 7.55, 12.624], [1.853, 0.997, 5.884], [0.6, 10.386, 14.037], [4.631, 9.638, 17.071], [6.226, 3.606, 12.636], [8.82, 6.013, 12.951], [0.22, 2.34, 12.422], [9.912, 2.078, 5.997], [6.963, 6.157, 5.941], [6.608, 3.803, 11.01], [0.974, 4.48, 9.192], [3.625, 4.202, 6.042], [1.872, 6.428, 7.442], [3.87, 9.427, 10.396], [7.777, 8.592, 9.218], [3.204, 1.961, 10.368], [5.865, 4.562, 9.72], [10.265, 0.944, 13.03], [3.558, 1.579, 7.811], [3.666, 2.724, 5.353], [5.091, 4.809, 12.832], [5.069, 9.776, 9.398], [4.72, 1.648, 15.17], [4.324, 0.111, 5.737], [2.386, 6.914, 5.958], [5.187, 4.408, 6.41], [7.48, 7.823, 7.844], [9.985, 8.055, 11.046], [4.714, 9.126, 6.282], [2.556, 3.998, 7.266], [0.364, 6.678, 11.247], [9.964, 5.223, 12.11], [5.737, 0.961, 14.056], [2.461, 3.83, 15.049], [6.7, 4.818, 6.787], [1.29, 4.928, 7.677], [0.906, 5.317, 13.018], [8.729, 9.878, 8.929], [6.42, 5.693, 22.66], [1.17, 8.447, 20.899], [2.75, 2.056, 15.753], [1.162, 5.719, 20.708], [1.834, 0.699, 14.732], [3.576, 1.965, 17.75], [6.408, 7.083, 18.953], [4.674, 8.449, 20.887], [4.673, 0.474, 20.702], [6.421, 0.443, 22.655], [9.877, 10.058, 15.126], [2.918, 5.694, 22.654], [9.923, 9.567, 21.197], [8.169, 1.73, 22.292], [3.033, 4.445, 19.046], [8.169, 6.979, 22.289], [0.988, 0.39, 18.506], [8.126, 4.284, 17.193], [2.876, 7.04, 18.683], [4.67, 1.732, 22.286], [4.669, 3.198, 20.897], [4.716, 0.488, 18.562], [6.448, 4.634, 19.139], [9.92, 8.132, 22.724], [6.379, 1.657, 18.171], [8.196, 0.659, 18.503], [6.418, 8.134, 22.711], [4.798, 5.785, 18.543], [4.67, 6.984, 22.281], [5.305, 9.945, 13.518], [6.418, 2.884, 22.721], [1.011, 4.576, 17.108], [1.166, 3.195, 20.896], [9.917, 5.69, 22.66], [8.176, 8.444, 20.899], [9.747, 8.444, 16.706], [9.915, 4.314, 21.189], [9.917, 2.882, 22.717], [9.891, 4.025, 15.241], [8.03, 7.224, 17.053], [8.107, 5.766, 18.551], [2.917, 4.315, 21.189], [9.818, 9.765, 18.917], [2.924, 8.133, 22.71], [2.976, 8.229, 17.122], [9.924, 0.441, 22.668], [1.121, 5.229, 15.179], [3.115, 6.626, 12.006], [2.918, 2.883, 22.716], [2.923, 9.566, 21.185], [8.176, 0.468, 20.711], [4.671, 5.719, 20.704], [10.285, 7.059, 18.128], [1.168, 1.73, 22.288], [2.925, 0.442, 22.653], [9.905, 4.591, 19.069], [2.064, 6.877, 15.95], [6.461, 9.763, 19.035], [9.929, 3.216, 17.325], [6.42, 4.315, 21.191], [8.167, 3.19, 20.897], [1.167, 6.981, 22.288], [1.184, 9.318, 17.115], [1.782, 2.605, 12.592], [8.168, 5.718, 20.707], [1.199, 5.81, 18.636], [1.093, 1.824, 17.054], [2.864, 10.012, 19.026], [1.166, 0.472, 20.707], [4.791, 4.21, 17.206], [6.427, 9.567, 21.186], [6.406, 8.376, 17.457], [9.875, 7.296, 14.983], [5.713, 2.054, 12.807], [6.551, 2.939, 16.391], [9.47, 8.487, 12.516], [9.846, 1.818, 18.878], [1.449, 9.271, 13.208], [3.75, 3.469, 18.055], [8.621, 1.704, 16.655], [6.161, 8.541, 13.435], [7.152, 0.911, 14.815], [7.438, 8.106, 14.116], [8.832, 3.851, 14.122], [4.834, 7.138, 16.943], [3.453, 9.012, 12.381], [2.101, 2.392, 11.15], [1.66, 6.28, 12.073], [8.428, 0.411, 15.639]]}, "structure_after_r2SCAN": {"cell_angstrom": [10.5, 10.5, 28.0], "elements": "O O Si O O O O Si O O O Si O O O Si O Si Si O O O O O O O Si O Si Si O O O Si O O Si O Si O Si O O O O Si O O Si O Si O O O O Si O O Si O O Si Si O O Si Si O Si Si O O O O Hf O O O O O O O O O Hf Hf O Hf Hf O O Hf O Hf O O O Hf O Hf Hf O O O O O O Hf Hf O O O Hf Hf O O Hf O Hf O O Hf O O O Hf O O O O Hf Hf O Hf O O O Hf O O O O Hf Hf O O Y O O O Be O Be O O Be O Y Be Be Be", "tags": "10001001100001100100101100100110101011111001100111110011100001001111001122121112221222121112211211212121222122111212121122221221111222112111212111111111111111111", "positions_angstrom": [[6.407, 9.082, 9.942], [10.329, 9.98, 5.501], [3.38, 1.358, 6.204], [6.757, 5.049, 8.398], [0.338, 9.157, 10.178], [6.169, 8.656, 5.701], [4.841, 9.188, 7.883], [4.57, 6.107, 11.888], [7.862, 9.695, 16.576], [3.032, 5.545, 5.276], [8.821, 7.913, 5.577], [7.364, 7.682, 6.244], [7.902, 3.769, 6.429], [8.634, 7.642, 10.129], [7.131, 3.713, 13.799], [0.332, 0.782, 6.32], [10.494, 8.426, 7.609], [4.212, 2.058, 9.194], [10.331, 9.633, 8.699], [9.469, 2.91, 8.425], [9.363, 4.656, 10.518], [4.723, 3.605, 9.025], [5.112, 5.88, 10.364], [5.346, 0.906, 9.427], [10.488, 4.592, 6.721], [1.016, 7.548, 5.31], [10.21, 3.596, 9.664], [3.54, 8.05, 5.938], [9.413, 3.357, 6.865], [8.684, 7.454, 13.586], [9.49, 3.474, 12.604], [0.295, 0.471, 7.923], [0.304, 2.411, 10.647], [10.304, 8.426, 5.979], [5.107, 7.486, 12.547], [1.853, 0.997, 5.884], [0.441, 10.243, 13.817], [4.49, 9.579, 16.727], [6.101, 3.572, 12.514], [8.651, 5.963, 12.813], [0.084, 2.28, 12.337], [9.912, 2.078, 5.997], [6.963, 6.157, 5.941], [6.604, 3.842, 10.956], [0.98, 4.494, 9.194], [3.625, 4.202, 6.042], [1.872, 6.428, 7.442], [3.796, 9.434, 10.325], [7.75, 8.625, 9.198], [3.146, 2.049, 10.362], [5.845, 4.582, 9.684], [10.126, 0.84, 12.833], [3.558, 1.579, 7.811], [3.666, 2.724, 5.353], [4.93, 4.736, 12.706], [5.041, 9.792, 9.389], [4.578, 1.577, 14.906], [4.324, 0.111, 5.737], [2.386, 6.914, 5.958], [5.187, 4.408, 6.41], [7.48, 7.823, 7.844], [9.914, 8.078, 11.022], [4.714, 9.126, 6.282], [2.556, 3.998, 7.266], [0.243, 6.683, 11.198], [9.815, 5.189, 11.996], [5.604, 0.902, 13.804], [2.381, 3.795, 14.853], [6.7, 4.818, 6.787], [1.29, 4.928, 7.677], [0.778, 5.192, 12.837], [8.72, 9.895, 8.898], [6.262, 5.573, 22.317], [1.012, 8.327, 20.557], [2.597, 1.96, 15.42], [1.004, 5.599, 20.365], [1.741, 0.481, 14.486], [3.397, 1.878, 17.428], [6.247, 6.979, 18.619], [4.516, 8.329, 20.545], [4.514, 0.354, 20.36], [6.262, 0.323, 22.313], [9.722, 9.97, 14.91], [2.76, 5.574, 22.311], [9.765, 9.447, 20.854], [8.01, 1.61, 21.95], [2.875, 4.347, 18.71], [8.011, 6.859, 21.947], [0.827, 0.308, 18.174], [7.99, 4.228, 16.865], [2.746, 6.977, 18.471], [4.512, 1.612, 21.944], [4.511, 3.078, 20.554], [4.572, 0.41, 18.226], [6.299, 4.52, 18.793], [9.762, 8.012, 22.382], [6.215, 1.576, 17.874], [8.017, 0.574, 18.187], [6.26, 8.014, 22.369], [4.645, 5.687, 18.221], [4.512, 6.864, 21.938], [5.155, 9.891, 13.301], [6.26, 2.764, 22.378], [0.87, 4.455, 16.867], [1.008, 3.075, 20.554], [9.759, 5.57, 22.317], [8.018, 8.324, 20.557], [9.582, 8.392, 16.506], [9.757, 4.194, 20.847], [9.758, 2.762, 22.375], [9.794, 3.917, 15.008], [7.88, 7.151, 16.762], [7.974, 5.684, 18.231], [2.758, 4.195, 20.847], [9.644, 9.655, 18.546], [2.765, 8.014, 22.368], [2.841, 8.203, 16.939], [9.765, 0.322, 22.326], [1.007, 5.15, 14.988], [2.977, 6.543, 11.871], [2.759, 2.763, 22.374], [2.765, 9.446, 20.843], [8.017, 0.348, 20.369], [4.513, 5.599, 20.362], [10.08, 6.959, 17.909], [1.01, 1.61, 21.946], [2.766, 0.322, 22.311], [9.747, 4.477, 18.752], [1.872, 6.77, 15.862], [6.29, 9.66, 18.702], [9.781, 3.124, 17.053], [6.262, 4.195, 20.848], [8.008, 3.071, 20.554], [1.009, 6.861, 21.946], [1.027, 9.232, 16.834], [1.648, 2.49, 12.617], [8.009, 5.598, 20.365], [1.068, 5.762, 18.318], [0.933, 1.73, 16.719], [2.725, 9.868, 18.665], [1.007, 0.352, 20.365], [4.624, 4.131, 16.874], [6.268, 9.447, 20.843], [6.246, 8.274, 17.122], [9.746, 7.211, 14.801], [5.582, 2.023, 12.584], [6.396, 2.91, 16.118], [9.268, 8.488, 12.444], [9.7, 1.696, 18.583], [1.23, 9.09, 12.977], [3.568, 3.39, 17.699], [8.459, 1.63, 16.37], [6.005, 8.5, 13.284], [7.033, 0.834, 14.511], [7.251, 8.032, 14.01], [8.683, 3.771, 13.96], [4.646, 7.065, 16.646], [3.292, 8.945, 12.259], [2.02, 2.381, 11.164], [1.529, 6.2, 11.929], [8.265, 0.331, 15.366]]}, "run_times": ["melt and quench of 2 cells with the learned potential PET-MAD, 64 runs (161 atoms): 2,073 to 7,025 s each on 4 vCPUs (AMD EPYC, Intel Xeon).", "r²SCAN relaxation, 128 runs (161 atoms): 112 to 794 s each on 16 vCPUs (AMD EPYC, Intel Xeon).", "HSE06 single point, 4 runs (161 atoms): 350 to 705 s each on 16 vCPUs (AMD EPYC, Intel Xeon)."]}